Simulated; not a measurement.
{"formula": "LiMnVO4", "space_group": "Cmcm", "property": "lattice thermal conductivity", "of": {"temperature_K": 600}, "method": {"name": "the phonons' Boltzmann equation with three-phonon, four-phonon and isotope scattering but none by spins, and wave-like tunnelling between branches, on forces from r²SCAN+U", "program": "The DFT code, phono3py 4.13 and FourPhonon 1.3, with our own scripts for the force constants", "known_error": "In our tests near 300 K, some in PBEsol, crystals that were too anharmonic for this method or had imaginary modes came out at 0.3 to 4 times the measured value."}, "notes": ["The forces are those of the antiferromagnetic state that was calculated, at 0 K. Heat that the spins carry is left out, and so is their scattering of phonons. That scattering would lower the lattice's part, above all where the spins are disordered. In our test at 300 K, MnF₂, MnO and MnTe, and NiO and Fe₂O₃ with a U, came out at 0.7 to 1.4 times their measured conductivities, but Cr₂O₃ at 3.4 times.", "An element's sites are numbered in the order in which the structure lists them.", "Wavevectors q are in the reciprocal axes of the conventional cell.", "The remaining notes are on the crystal's structure and ground state.", "In our tests on oxides of divalent Mn or Ni, the gap in r²SCAN with a U was mostly too narrow, by up to 1.8 eV.", "r²SCAN+U can choose the wrong magnetic order, or give one to a crystal that really has none."], "caution": "Some of these results are doubtful; see the notes after them.", "values": {"conductivity_W_per_m_K": null}, "structure": {"cell": {"a": 5.781, "b": 8.685, "c": 6.302}, "sites": [["Li", "4c", 0, 0.3383, 0.25], ["Mn", "4a", 0, 0, 0], ["V", "4c", 0, 0.6442, 0.25], ["O", "8f", 0, 0.2445, 0.5296], ["O", "8g", 0.2372, 0.5195, 0.25]], "relaxed_in": "r²SCAN+U (U = 1.7 eV on Mn and 1 eV on V)", "starting_structure": "a measured one from the Crystallography Open Database"}, "ground_state": {"method": "r²SCAN+U", "program": "dft", "energy_above_hull_meV_per_atom": 0, "magnetic_order": "antiferromagnetic"}, "notes_on_the_results": {"notes": ["The conductivity isn't settled, since at 600 K the calculated widths of its phonons are on average 10.2% of their frequencies, and we trust this perturbation theory only up to 8%. The fitted force constants give no imaginary phonon.", "The solution itself came to 3.20 W/(m K), as a mean over directions. That and the figures below may be far off, and count as no values. In our tests, crystals that were too anharmonic mostly came out at 0.4 to 0.9 times their measured conductivities, but CuI at 4 times. The force constants were fitted to the forces in 50 randomly displaced supercells, with Born charges found by perturbation theory with PBEsol+U, on the crystal as relaxed in that, with a U of 3.9 eV on Mn and 2.4 eV on V.", "By direction, the solution came to 3.14 W/(m K) along a, 2.95 along b and 3.52 along c.", "The heat capacity is 3.35 MJ/(m³ K). In displacements as large as classical thermal motion's, the cubic forces are 23% of the harmonic ones. The strongest bonds set that figure, which says little of a loosely held atom. Over all the modes, most of which carry little heat, the phonons' widths are on average 10.2% of their frequencies. Four-phonon collisions make 13% of the scattering of those that carry the heat.", "Half of the heat is carried by phonons below 81 cm⁻¹, and nine tenths below 201, in a spectrum that reaches 923 and whose widest gap runs from 524 to 710. Half is carried by free paths of over 9.1 nm, in modes that hold 1.1% of the heat capacity. Half is carried by phonons that are faster than 3.3 km/s, and half by those that live longer than 2.5 ps. These medians follow whichever modes still carry the heat, so more scattering can raise them.", "By frequency, in steps of 50 cm⁻¹ from zero, the shares of the heat are 27, 35, 22, 5, 2, 1, 1, 1 and 0%, with 5% above 450. By branch, counted from the lowest at each wavevector, the first 6 carry 25, 31, 20, 5, 3 and 2%, and the other 36 together 14%.", "These are the 8 modes with the largest shares of the heat on this mesh of 630 wavevectors, each with its number of equivalent wavevectors, its frequency, speed and lifetime, and their joint share: branch 2 at q = (0, 1/5, 0), ×2, 27 cm⁻¹, 3.5 km/s, 32 ps, 2.5%; branch 2 at q = (0, 0, 1/7), ×2, 27 cm⁻¹, 3.6 km/s, 28 ps, 2.3%; branch 2 at q = (1/9, 0, 1/7), ×4, 40 cm⁻¹, 3.9 km/s, 15 ps, 2.3%; branch 3 at q = (0, 0, 1/7), ×2, 50 cm⁻¹, 6.4 km/s, 7.5 ps, 1.9%; branch 1 at q = (1/9, 0, 1/7), ×4, 34 cm⁻¹, 3.4 km/s, 16 ps, 1.9%; branch 3 at q = (0, 1/5, 0), ×2, 53 cm⁻¹, 6.7 km/s, 6.4 ps, 1.8%; branch 1 at q = (0, 1/5, 0), ×2, 25 cm⁻¹, 3.2 km/s, 26 ps, 1.7%; branch 2 at q = (1/9, 1/5, 1/7), ×8, 49 cm⁻¹, 4.1 km/s, 5.6 ps, 1.7%. The modes nearest Γ also stand for the longer waves that the mesh misses, so their shares, and those of the lowest frequencies, depend on the mesh.", "It would be 13% higher without four-phonon scattering, the same with one isotope of each element, and the same by relaxation times. Tunnelling between modes gives 19% of it, or 0.60 W/(m K), which is left out of the shares of the heat above. Our own correction for the longest sound waves, which phono3py's mesh samples poorly, gives 10% of the conductivity. In grains of 100 nm, whose walls scatter every phonon, it is 2.76 W/(m K), or 86% as much. That includes 0.60 W/(m K) of tunnelling, which was calculated again with the walls' scattering added to the modes' widths. Of the heat in those grains, tunnelling aside, half is carried below 94 cm⁻¹ and nine tenths below 248, and the lowest three branches carry 71%. With tunnelling, the conductivity within such a grain is 2.74 W/(m K) along a, 2.48 along b and 3.06 along c. Tunnelling isn't calculated again for the mean values without four-phonon scattering and with one isotope of each element, but is held at 0.60 W/(m K).", "By the fitted force constants, the lowest optical mode at Γ is 106 cm⁻¹, moving the atoms mostly along c, with 46% of its kinetic energy on O (45% on O1), 44% on V and 10% on Li; and the lowest mode of the waves that double the cell, at q = (0, 0, 1/2), is 82 cm⁻¹, moving the atoms mostly along a, with 36% of its kinetic energy on Mn, 31% on O (19% on O2 and 12% on O1) and 27% on V. A mode can be low because its atoms are heavy, so these shares needn't show which atom is held most loosely.", "At 600 K its phonons are strongly damped. Heat then also shifts their frequencies, which is left out, and can change the value by a third or more.", "A separate calculation of its harmonic spectrum, by frozen waves, found no imaginary mode at its own wavevectors."]}, "run_times": {"this_property": ["Drawing of randomly displaced supercells: 3 s on 4 vCPUs (Intel Xeon).", "r²SCAN+U single point, 54 runs (spin-polarised): from 16 s (84 atoms, 4 k-points) to 66 s (140 atoms, 6 k-points) on 16 vCPUs (AMD EPYC), summing to 31 min.", "PBEsol+U single point, 2 runs (28 atoms, spin-polarised): 13 s (36 k-points) and 50 s (120 k-points) on 4 vCPUs.", "PBEsol+U relaxation (28 atoms, 36 k-points, spin-polarised, 6 steps): 14 s on 16 vCPUs (AMD EPYC).", "PBEsol+U single point with band energies, 2 runs (28 atoms, 120 k-points, spin-polarised): 52 s (bands at 4 k-points) and 65 s (bands at 72 k-points) on 4 vCPUs (Intel Xeon).", "PBEsol+U DFPT permittivity and Born charges with their ground state (28 atoms, 75 k-points, further k-points of its own for the field's response, spin-polarised): 90 s on 16 vCPUs (AMD EPYC).", "phono3py and FourPhonon, phonon Boltzmann transport with three-phonon scattering and randomly sampled four-phonon processes, after a fit of force constants to given forces (14 atoms, 630 three-phonon q-points): 5.0 min on 16 vCPUs (AMD EPYC).", "Together these used 10 vCPU-hours."]}}